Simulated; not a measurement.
{"material": "monolayer PbI₂ on Nb(110)", "family": "contacts to monolayer semiconductors", "design": {"channel": "PbI2", "contact": "Nb", "face": null}, "system": "monolayer PbI₂ on Nb(110)", "channel": "PbI₂", "contact": "Nb", "contact_structure": "bcc", "contact_face": "(110)", "method": "One unstrained sheet on a slab of the contact, relaxed in r²SCAN+rVV10 by our DFT code, with 0.1 eV of Gaussian smearing, from a structure that the learned potential PET-MAD had chosen and relaxed. The Fermi level and the electrostatic potential are from r²SCAN+rVV10 single points in our DFT code. The work of separation is from r²SCAN+rVV10 single points on the whole and its two parts, in our DFT code. The free sheet's HSE06 band edges, from our DFT code, with spin–orbit shifts from HSE06 runs with and without the coupling in our DFT code, are placed by the electrostatic potential at the sheet's innermost atoms. The values are the cells' weighted mean. The check against measurements used spin–orbit shifts from r²SCAN+rVV10 in VASP, and wasn't repeated with the shifts that are used here.", "check_against_measurements": {"summary": "Against published spectra of 18 monolayers on clean conductors (such as those of Bruix et al.), hole barriers were 0.20 eV off (root mean square, and 0.64 at worst), and the change from one channel to another 0.13 eV off, while three monolayer transistors' electron barriers (Xing et al. and Liu et al.) were 0.16 to 0.63 eV under the calculated ones. The change from one contact to another is much less sure: in those spectra it was 0.23 eV off, no better than predicting no change (0.20), and in devices, mostly of thicker flakes that were calculated as one sheet, it was 0.34 eV off against 0.42, a gain that rests on one laboratory's series, with only 5 of 14 large calculated changes measured at half their size or more. One more measured contact gave no result, as its relaxation didn't settle. A later comparison, with one spectrum each of MoSSe, WSSe, PtTe₂, phosphorene, arsenene and PbI₂ (such as that of Sakano et al.), was worse: their hole barriers were 0.38 eV off (0.73 for phosphorene), and a change of channel 0.41 eV, against 0.73 for predicting none. Beyond those, only the dichalcogenides of Mo and W, PtSe₂, InSe and GaSe were compared. The other properties, the metallic compounds and most of the other contacts weren't.", "properties": {"electron barrier": {"bar": "missed, with an error of 0.23 eV in a change of contact in spectra, against 0.20 for predicting no change, though it met the bar in devices and, over all the spectra, for a change of channel", "least_change_taken_as_resolved": "0.45 eV"}, "hole barrier": {"bar": "missed, with an error of 0.23 eV in a change of contact in spectra, against 0.20 for predicting no change, though it met the bar in devices and, over all the spectra, for a change of channel", "least_change_taken_as_resolved": "0.45 eV"}}, "failed": {"a barrier's change between two contacts, against spectra": "an error in a change of 0.23 eV, against a bar of 0.40 and 0.20 for predicting no change, though it beat that against devices"}}, "limits": "This is an ideal, clean and static contact to an undoped sheet, unlike a metal that is evaporated straight onto one. The free sheet's edges are moved rigidly, which leaves out the contact's screening of the gap and the mixing of their states. Barriers read from transistors can be far lower. Only pure Fe, Co and Ni have spin, and no charge density wave is looked for, though a contact's free top layer can relax into one. The sheet can shift one thin slab's work function by up to about 0.3 eV.", "caution": "Some of these results are doubtful; see the notes after them.", "definitions": "The electron barrier is the sheet's conduction edge less the Fermi level, and the hole barrier the Fermi level less its valence edge. The spacing is between the two facing planes of atoms. The work of separation parts the two without letting either relax.", "free_sheet": {"structure": "1T", "lattice_A": [4.556, 4.556], "ionisation_energy_eV": 6.732, "electron_affinity_eV": 4.278}, "values": {"electron_barrier_eV": 0.946, "hole_barrier_eV": 1.508, "work_function_of_slab_underside_eV": 4.68, "vacuum_level_change_on_adding_sheet_eV": -0.164, "rigid_work_of_separation_J_per_m2": 2.467, "spacing_between_outer_planes_A": 2.318}, "cells": [{"contact_thickness": "4 planes", "contact_strains": [0.0264, -0.0223], "area_A2": 53.92, "weight": 0.5, "values": {"electron_barrier_eV": 1.364, "hole_barrier_eV": 1.09, "work_function_of_slab_underside_eV": 4.68, "vacuum_level_change_on_adding_sheet_eV": 0.076, "rigid_work_of_separation_J_per_m2": 2.759, "spacing_between_outer_planes_A": 2.275}, "largest_force_eV_per_A": 0.039, "structure_from_learned_potential": {"cell_A": [[4.556, 0.0, 0.0], [-2.278, 11.836, 0.0], [0.0, 0.0, 29.311]], "symbols": ["I", "Pb", "I", "I", "Pb", "I", "I", "Pb", "I", "Nb", "Nb", "Nb", "Nb", "Nb", "Nb", "Nb", "Nb", "Nb", "Nb", "Nb", "Nb", "Nb", "Nb", "Nb", "Nb", "Nb", "Nb", "Nb", "Nb", "Nb", "Nb", "Nb", "Nb", "Nb", "Nb", "Nb", "Nb"], "positions_A": [[1.604, 7.031, 19.49], [-0.64, 11.365, 19.85], [4.545, 8.734, 16.237], [1.631, 11.625, 21.855], [3.93, 14.481, 19.387], [6.847, 13.234, 16.26], [-0.72, 15.341, 22.311], [1.568, 16.878, 20.471], [2.326, 16.9, 16.244], [-0.002, -0.053, 13.841], [2.282, 1.666, 14.014], [0.008, 3.343, 14.004], [2.294, 5.069, 14.019], [-0.0, 6.809, 14.009], [2.277, 8.486, 14.037], [0.001, 10.195, 13.84], [2.278, 10.145, 11.655], [2.278, 0.0, 11.655], [0.0, 1.691, 11.655], [2.278, 3.382, 11.655], [0.0, 5.073, 11.655], [2.278, 6.764, 11.655], [0.0, 8.454, 11.655], [2.278, 8.454, 9.25], [0.0, 10.145, 9.25], [4.556, 0.0, 9.25], [2.278, 1.691, 9.25], [0.0, 3.382, 9.25], [2.278, 5.073, 9.25], [0.0, 6.764, 9.25], [2.278, 6.764, 7.0], [0.0, 8.454, 7.0], [2.278, 10.145, 7.0], [2.278, 0.0, 7.0], [0.0, 1.691, 7.0], [2.278, 3.382, 7.0], [0.0, 5.073, 7.0]]}, "structure_after_dft": {"cell_A": [[4.556, 0.0, 0.0], [-2.278, 11.836, 0.0], [0.0, 0.0, 29.311]], "symbols": ["I", "Pb", "I", "I", "Pb", "I", "I", "Pb", "I", "Nb", "Nb", "Nb", "Nb", "Nb", "Nb", "Nb", "Nb", "Nb", "Nb", "Nb", "Nb", "Nb", "Nb", "Nb", "Nb", "Nb", "Nb", "Nb", "Nb", "Nb", "Nb", "Nb", "Nb", "Nb", "Nb", "Nb", "Nb"], "positions_A": [[1.95, 7.082, 19.29], [-0.446, 11.505, 19.044], [4.503, 8.704, 16.25], [1.836, 11.428, 21.062], [4.187, 14.674, 19.057], [6.615, 13.228, 16.317], [-0.358, 15.157, 22.018], [1.912, 16.926, 20.334], [2.201, 16.907, 16.276], [-0.001, -0.06, 13.906], [2.252, 1.672, 14.042], [-0.004, 3.349, 14.038], [2.261, 5.064, 14.056], [0.004, 6.786, 14.027], [2.272, 8.474, 14.071], [-0.0, 10.206, 13.904], [2.278, 10.145, 11.719], [2.278, 0.0, 11.719], [0.0, 1.691, 11.719], [2.278, 3.382, 11.719], [0.0, 5.073, 11.719], [2.278, 6.764, 11.719], [0.0, 8.454, 11.719], [2.278, 8.454, 9.368], [0.0, 10.145, 9.368], [4.556, 0.0, 9.368], [2.278, 1.691, 9.368], [0.0, 3.382, 9.368], [2.278, 5.073, 9.368], [0.0, 6.764, 9.368], [2.278, 6.764, 7.126], [0.0, 8.454, 7.126], [2.278, 10.145, 7.126], [2.278, 0.0, 7.126], [0.0, 1.691, 7.126], [2.278, 3.382, 7.126], [0.0, 5.073, 7.126]]}}, {"contact_thickness": "5 planes", "contact_strains": [0.0264, -0.0223], "area_A2": 53.92, "weight": 0.5, "values": {"electron_barrier_eV": 0.529, "hole_barrier_eV": 1.925, "work_function_of_slab_underside_eV": 4.679, "vacuum_level_change_on_adding_sheet_eV": -0.403, "rigid_work_of_separation_J_per_m2": 2.174, "spacing_between_outer_planes_A": 2.36}, "largest_force_eV_per_A": 0.02, "structure_from_learned_potential": {"cell_A": [[4.556, 0.0, 0.0], [-2.278, 11.836, 0.0], [0.0, 0.0, 31.211]], "symbols": ["I", "Pb", "I", "I", "Pb", "I", "I", "Pb", "I", "Nb", "Nb", "Nb", "Nb", "Nb", "Nb", "Nb", "Nb", "Nb", "Nb", "Nb", "Nb", "Nb", "Nb", "Nb", "Nb", "Nb", "Nb", "Nb", "Nb", "Nb", "Nb", "Nb", "Nb", "Nb", "Nb", "Nb", "Nb", "Nb", "Nb", "Nb", "Nb", "Nb", "Nb", "Nb"], "positions_A": [[0.801, 6.902, 22.431], [-1.412, 11.046, 22.175], [4.362, 8.688, 18.627], [0.861, 10.93, 24.211], [3.096, 14.183, 21.999], [6.478, 13.266, 18.702], [0.879, 15.1, 24.192], [0.717, 16.749, 21.581], [2.917, 16.896, 18.657], [0.006, -0.046, 16.227], [2.261, 1.67, 16.331], [-0.003, 3.351, 16.399], [2.324, 5.066, 16.233], [-0.006, 6.781, 16.388], [2.265, 8.462, 16.372], [-0.008, 10.185, 16.212], [2.278, 10.145, 14.019], [2.278, 0.0, 14.019], [0.0, 1.691, 14.019], [2.278, 3.382, 14.019], [0.0, 5.073, 14.019], [2.278, 6.764, 14.019], [0.0, 8.454, 14.019], [2.278, 8.454, 11.629], [0.0, 10.145, 11.629], [4.556, 0.0, 11.629], [2.278, 1.691, 11.629], [0.0, 3.382, 11.629], [2.278, 5.073, 11.629], [0.0, 6.764, 11.629], [2.278, 6.764, 9.244], [0.0, 8.454, 9.244], [2.278, 10.145, 9.244], [2.278, 0.0, 9.244], [0.0, 1.691, 9.244], [2.278, 3.382, 9.244], [0.0, 5.073, 9.244], [2.278, 5.073, 7.0], [0.0, 6.764, 7.0], [2.278, 8.454, 7.0], [0.0, 10.145, 7.0], [4.556, 0.0, 7.0], [2.278, 1.691, 7.0], [0.0, 3.382, 7.0]]}, "structure_after_dft": {"cell_A": [[4.556, 0.0, 0.0], [-2.278, 11.836, 0.0], [0.0, 0.0, 31.211]], "symbols": ["I", "Pb", "I", "I", "Pb", "I", "I", "Pb", "I", "Nb", "Nb", "Nb", "Nb", "Nb", "Nb", "Nb", "Nb", "Nb", "Nb", "Nb", "Nb", "Nb", "Nb", "Nb", "Nb", "Nb", "Nb", "Nb", "Nb", "Nb", "Nb", "Nb", "Nb", "Nb", "Nb", "Nb", "Nb", "Nb", "Nb", "Nb", "Nb", "Nb", "Nb", "Nb"], "positions_A": [[0.997, 6.626, 22.686], [-1.311, 10.941, 21.101], [4.508, 8.608, 18.604], [0.965, 10.622, 23.117], [3.593, 14.045, 21.384], [5.971, 13.304, 18.842], [1.345, 14.614, 23.569], [0.823, 16.809, 21.366], [3.114, 16.842, 18.668], [-0.007, -0.014, 16.335], [2.218, 1.665, 16.294], [-0.018, 3.343, 16.453], [2.369, 5.051, 16.251], [0.01, 6.726, 16.397], [2.3, 8.463, 16.389], [-0.033, 10.232, 16.289], [2.278, 10.145, 14.051], [2.278, 0.0, 14.051], [0.0, 1.691, 14.051], [2.278, 3.382, 14.051], [0.0, 5.073, 14.051], [2.278, 6.764, 14.051], [0.0, 8.454, 14.051], [2.278, 8.454, 11.731], [0.0, 10.145, 11.731], [4.556, 0.0, 11.731], [2.278, 1.691, 11.731], [0.0, 3.382, 11.731], [2.278, 5.073, 11.731], [0.0, 6.764, 11.731], [2.278, 6.764, 9.386], [0.0, 8.454, 9.386], [2.278, 10.145, 9.386], [2.278, 0.0, 9.386], [0.0, 1.691, 9.386], [2.278, 3.382, 9.386], [0.0, 5.073, 9.386], [2.278, 5.073, 7.148], [0.0, 6.764, 7.148], [2.278, 8.454, 7.148], [0.0, 10.145, 7.148], [4.556, 0.0, 7.148], [2.278, 1.691, 7.148], [0.0, 3.382, 7.148]]}}], "notes_on_the_results": {"notes": ["the two cells' barriers differ by over 0.5 eV, so their mean is neither one's", "a bond in the sheet has changed by over 10%, so the barriers only say where the free sheet's edges would lie"]}, "run_times": ["starting structure from the learned potential PET-MAD, 2 runs (37 to 44 atoms): 37 to 59 s each on 16 vCPUs (AMD EPYC).", "r²SCAN+rVV10 relaxation in our DFT code, 2 runs (37 to 44 atoms): 505 to 1,230 s each on 16 vCPUs (Intel Xeon).", "r²SCAN+rVV10 single point in our DFT code, 2 runs (37 to 44 atoms): 85 to 146 s each on 16 vCPUs (AMD EPYC, Intel Xeon).", "r²SCAN+rVV10 single points on the whole and its two parts in our DFT code, 2 runs (37 to 44 atoms): 117 to 119 s each on 16 vCPUs (Intel Xeon).", "HSE06 run on the free sheet of PbI₂ for its spin–orbit shifts, without the coupling, started from r²SCAN, in our DFT code (3 atoms): 760 s on 16 vCPUs (Intel Xeon).", "HSE06 run on the free sheet of PbI₂ for its spin–orbit shifts, with the coupling, started from r²SCAN, in our DFT code (3 atoms): 3,174 s on 16 vCPUs (Intel Xeon)."]}